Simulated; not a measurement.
{"formula": "NaC10NF14", "space_group": "P-1", "property": "band gap under pressure", "method": {"name": "r²SCAN+rVV10, from cells of slightly less and more volume with the shape and atoms relaxed, at 0 K", "program": "dft", "known_error": "In our tests of r²SCAN on nine mostly stiff crystals without moments, the gap's dE/d ln V was on average 1.0 eV from the measured one and its dE/dP 7 meV per GPa, though a soft crystal's error per GPa can be many times that."}, "notes": ["Its molecules, chains or layers are only weakly bound to one another, so the modulus, and any slope per GPa, is rough.", "The remaining notes are on the crystal's structure and ground state.", "The gap of a halide in r²SCAN+rVV10 is typically 25 to 35% too narrow, by our tests."], "caution": "Some of these results are doubtful; see the notes after them.", "structure": {"cell": {"a": 6.859, "b": 9.65, "c": 10.324, "alpha": 63.64, "beta": 75.2, "gamma": 74.42}, "sites": [["Na", "2i", 0.1825, 0.0966, 0.4971], ["C", "2i", 0.0633, 0.7782, 0.7739], ["C", "2i", 0.1313, 0.5584, 0.6896], ["C", "2i", 0.189, 0.7696, 0.3158], ["C", "2i", 0.2051, 0.7109, 0.663], ["C", "2i", 0.2757, 0.7655, 0.1807], ["C", "2i", 0.285, 0.8106, 0.3954], ["C", "2i", 0.4284, 0.6593, 0.7018], ["C", "2i", 0.4318, 0.1493, 0.8127], ["C", "2i", 0.4679, 0.805, 0.116], ["C", "2i", 0.4765, 0.852, 0.3228], ["N", "2i", 0.1842, 0.8332, 0.5222], ["F", "2i", -0.0011, 0.7349, 0.3719], ["F", "2i", 0.055, 0.6756, 0.9117], ["F", "2i", 0.0677, 0.4073, 0.3261], ["F", "2i", 0.1252, 0.9051, 0.7626], ["F", "2i", 0.1311, 0.1712, 0.2552], ["F", "2i", 0.1482, 0.4433, 0.8223], ["F", "2i", 0.1772, 0.7234, 0.1123], ["F", "2i", 0.2377, 0.5005, 0.5911], ["F", "2i", 0.2499, 0.106, 0.875], ["F", "2i", 0.4233, 0.0971, 0.6142], ["F", "2i", 0.4446, 0.5572, 0.8395], ["F", "2i", 0.4462, 0.2004, 0.0132], ["F", "2i", 0.4455, 0.4053, 0.3871], ["F", "2i", 0.503, 0.7857, 0.6802]], "relaxed_in": "r²SCAN+rVV10", "starting_structure": "a measured one from the Crystallography Open Database"}, "values": {"gap_slope_with_pressure_meV_per_GPa": 45.9, "gap_slope_with_log_volume_eV": -0.71, "least_direct_gap_slope_with_log_volume_eV": -0.79, "hydrostatic_bulk_modulus_GPa": 15.5}, "ground_state": {"method": "r²SCAN+rVV10", "program": "dft", "energy_above_hull_meV_per_atom": 273, "band_gap_eV": 3.95, "magnetic_order": "none"}, "notes_on_the_results": {"notes": ["With 2% less and more volume (steps of 0.02 in ln V), and the shape and atoms relaxed, the pressure changes by +0.34 and −0.28 GPa, which is a bulk modulus of 15.5 GPa. Each 1% of volume changes a by 0.14%, b by 0.48% and c by 0.54%, and the angles too.", "The r²SCAN+rVV10 gap changes by +15 meV when squeezed and by −14 meV when stretched, so dE/d ln V is −0.71 eV and dE/dP is 45.9 meV per GPa.", "The least direct gap changes by +16 meV when squeezed and by −15 meV when stretched, so its dE/d ln V is −0.79 eV and its dE/dP is 51.0 meV per GPa.", "A slope of under 1 eV in the volume is within the method's error, so even its sign is unsure."]}, "run_times": {"this_property": ["r²SCAN+rVV10 relaxation in a fixed cell, 11 runs (52 atoms, 72 k-points): from 47 s (4 steps) to 3.3 min (7 steps) on 16 vCPUs, summing to 22 min.", "r²SCAN+rVV10 single point with band energies, 3 runs (52 atoms, 24 k-points, bands at 56 k-points): 28 to 38 s each on 16 vCPUs (Intel Xeon), summing to 98 s.", "Together these used 6.4 vCPU-hours."]}}